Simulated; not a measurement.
{"property": "XPS core-level shifts at a defect", "host": "Hf₀.₅Zr₀.₅O₂ in hafnia's polar orthorhombic form, with Hf and Zr in alternate (001) planes", "formula": "HfZrO4", "space_group": "Pc", "defect": "C on a site of O next to N on a site of O", "symbol": "C_O–N_O(+3)", "charge": 3, "series": ["Core-level shifts of C in Hf₀.₅Zr₀.₅O₂ in hafnia's polar orthorhombic form, with Hf and Zr in alternate (001) planes", "Core-level shifts of N in Hf₀.₅Zr₀.₅O₂ in hafnia's polar orthorhombic form, with Hf and Zr in alternate (001) planes", "Core-level shifts of the host's atoms around a guest on a site of O next to N on a site of O in Hf₀.₅Zr₀.₅O₂ in hafnia's polar orthorhombic form, with Hf and Zr in alternate (001) planes"], "method": "Every value is calculated by DFT, and not measured, in the plane-wave PAW program VASP 6.6.1. The cell has 144 sites, on a lattice from r²SCAN in our DFT code, with one mean-value k-point, a cutoff of 410 eV and the PAW files C, Hf_sv_GW, N, O and Zr_sv. The start is the lowest state of this charge in an earlier search of many sites, shapes and spins, in r²SCAN and HSE06. Its relaxation is in the meta-GGA r²SCAN, as a closed shell. That state's bonds, charges and core levels are used to choose at most three atoms, within 5.5 Å of the defect. On that structure, r²SCAN, the screened hybrid HSE06 and the GGA PBEsol give each one's binding energy as the difference of two total energies (ΔSCF), without and with a whole core hole. Its electron leaves the cell, the valence electrons relax, and the atoms and the other core electrons are held. The hole has no spin, and there is no spin–orbit coupling. Such an energy holds a constant of the PAW file, so only its shift is given, from a reference in the same supercell. Our own code aligns each cell with the perfect one by its far atoms' core levels, and takes out the potential of a charged defect's images, as Kumagai and Oba's point charges (Phys. Rev. B 89, 195205) in the crystal's calculated static permittivity. Bader charges are from critic2, with the smooth valence density summed in the whole density's basins, so they can differ from all-electron ones. The warm-ups start from neutral atoms' density, which in a charged cell draws a harmless warning from VASP's mixer (BRMIX).", "definitions": "A positive shift is to a higher binding energy. It's that between two peaks of one sample, with one Fermi level, in the limit of few defects. A defect that moves the Fermi level also moves all the peaks together, which isn't counted. A charged defect's own potential is counted, with no screening by free carriers or by a nearby defect of the other sign. The initial-state part is from the Kohn–Sham core level in the ground state, and the screening part is the rest, which is negative where the electrons screen the hole better than at the reference. The final state is the one that an SCF with a closed shell reached, and there are no satellites, widths or intensities. Few atoms lie beside a dilute defect, so a shift doesn't show that its peak could be seen. A small v is a vacancy.", "lab_check": "This method missed its lab check, whose mark was a mean miss of 25%. On 36 shifts of a host's atom with one or two known bonds changed, r²SCAN's mean miss was 0.63 eV, or 56% of the measured shifts' mean size (59% in HSE06 and 52% in PBEsol). Of the 34 that were measured at 0.3 eV or more, it gave 33 the right sign and 1 almost no shift, but it gave the smaller shift of Si–H in silicon the wrong sign. All are lines of O, C, Si, Ge or As, so no metal's line was checked, and none was measured at a lone defect in a bulk crystal. They are of the same bond at a surface, at an interface or in a film, where its strain, screening and charge differ. Our shift was too large in 13 of the 14 where our defect was charged (mostly O–H), and too small in 15 of the 22 where it was neutral. On 6 shifts between two forms of a guest, mostly in heavily doped or implanted samples, r²SCAN's mean miss was 2.55 eV (89%), with every sign right. Most of that miss is from two shifts in SiO₂ between forms of opposite charge, which it made about 2.5 times too large.", "known_error": "In our tests in r²SCAN, a cell about twice as large moved 35 shifts at 16 charged defects by a mean 0.02 eV (1.5% of their mean size) and at most 0.08, and 12 shifts at 6 neutral ones by a mean 0.04 eV (6%) and at most 0.15, at a deep defect in silicon. A cutoff of 600 eV with harder PAW files for the light elements moved 20 shifts by a mean 0.01 eV (0.7%). Like atoms' core levels in the perfect cells differ by up to 0.04 eV, and mostly by under 0.01, so a shift of under 0.1 eV means little. Searching 61 defects again, with three times the random moves, found a lower state at 7 of their 183 stable charges (4%).", "notes": ["In our tests on a few gas molecules, this PAW file for Hf, with its frozen core, made Hf 4f shifts from the HfO₂ molecule's line about 0.3 eV (19%) larger than all-electron ΔSCF's in PySCF."], "lines": [{"line": "C 1s", "atom": "C1", "which": "the defect's own C", "neighbours_in_r²SCAN": "1 N at 1.31 Å, 1 O at 1.38 Å, 2 Hf at 2.32 to 2.57 Å and 1 Zr at 2.50 Å", "Bader_charge_in_r²SCAN_e": 0.8, "against": "the line of C_O(-2) in the same crystal", "shift_eV": {"r²SCAN": 7.6, "HSE06": 7.86, "PBEsol": 7.05}, "agreement_between_methods": "The three methods agree on the sign. They span 0.81 eV, or 11% of their mean size.", "parts_in_r²SCAN_eV": {"initial_state": 6.82, "screening": 0.78}, "alignment_and_images_included_in_r²SCAN_eV": 0.7, "reference_sites_in_r²SCAN": [{"neighbours": "2 Hf at 2.09 to 2.15 Å, 2 Zr at 2.10 to 2.13 Å and 3 O at 2.63 to 2.64 Å", "Bader_charge_e": -1.77}]}, {"line": "N 1s", "atom": "N2", "which": "the defect's own N", "neighbours_in_r²SCAN": "1 C at 1.31 Å, 2 Hf at 2.22 to 2.45 Å and 2 Zr at 2.27 to 2.64 Å", "Bader_charge_in_r²SCAN_e": -1.58, "against": "the line of N_O(-1) in the same crystal", "shift_eV": {"r²SCAN": 3.3, "HSE06": 3.36, "PBEsol": 3.11}, "agreement_between_methods": "The three methods agree on the sign. They span 0.25 eV, or 8% of their mean size.", "parts_in_r²SCAN_eV": {"initial_state": 2.92, "screening": 0.38}, "alignment_and_images_included_in_r²SCAN_eV": 0.56, "reference_sites_in_r²SCAN": [{"neighbours": "2 Hf at 2.09 to 2.18 Å, 2 Zr at 2.10 to 2.17 Å and 4 O at 2.57 to 2.69 Å", "Bader_charge_e": -1.66}]}, {"line": "Hf 4f", "atom": "Hf4", "which": "the Hf whose bonds the defect changes most, or one of several such, which is on or near a site of its own, 2.2 Å from the nearest part of the defect", "neighbours_in_r²SCAN": "5 O at 2.05 to 2.14 Å, 1 N at 2.22 Å and 1 C at 2.32 Å", "Bader_charge_in_r²SCAN_e": 2.55, "against": "the line of Hf in the perfect crystal", "shift_eV": {"r²SCAN": 0.08, "HSE06": 0.09, "PBEsol": 0.07}, "agreement_between_methods": "The three methods agree that it's within 0.1 eV of zero. They span 0.02 eV.", "parts_in_r²SCAN_eV": {"initial_state": 0.17, "screening": -0.09}, "alignment_and_images_included_in_r²SCAN_eV": 0.43, "reference_sites_in_r²SCAN": [{"neighbours": "7 O at 2.04 to 2.25 Å", "Bader_charge_e": 2.66}]}], "structure_in_r²SCAN": {"shape": "One C lies between the sites, with 1 N at 1.31 Å, 1 O at 1.38 Å, 2 Hf at 2.32 to 2.57 Å and 1 Zr at 2.50 Å. One N lies 0.45 Å from a 4-fold site of O, with 1 C at 1.31 Å, 2 Hf at 2.22 to 2.45 Å, 2 Zr at 2.27 to 2.64 Å and 6 O at 2.28 to 2.81 Å. A 3-fold site of O is empty, 1.38 Å from the C and 2.37 Å from the N. Those two atoms are 1.31 Å apart. The empty site of O is of kind 3 of 4, which has 2 Hf at 2.04 to 2.13 Å and 1 Zr at 2.17 Å in the perfect crystal. The site of O that holds N is of kind 2 of 4, which has 2 Hf at 2.13 to 2.25 Å and 2 Zr at 2.13 to 2.26 Å in the perfect crystal.", "largest_force_eV_per_Å": 0.03, "triplet_above_the_closed_shell_at_this_structure_and_k_point_eV": 2.62, "nearest_and_most_shifted_atoms": {"columns": "atom, x, y and z (Å from the defect's middle), Bader charge (e), and initial-state shift (eV; C 1s, Hf 4f, N 1s, O 1s and Zr 3d) from its own site in the perfect crystal, or for one of the defect's own atoms from its reference", "rows": ["C1 -0.394 0.059 0.135 +0.80 +6.82", "N2 -0.130 -1.144 -0.302 -1.58 +2.92", "O3 -1.708 0.463 0.083 -1.26 +2.88", "Hf4 1.613 -0.717 1.001 +2.55 +0.17", "Zr5 -1.622 -0.639 -1.931 +2.61 +0.36", "O6 -0.118 3.247 -0.359 -1.36 +0.71", "Zr7 1.151 2.153 -1.797 +2.65 +0.53", "Hf8 -1.279 2.292 1.062 +2.61 +0.58", "Hf9 -1.234 -2.968 0.910 +2.65 +0.62", "O10 0.075 -1.630 2.183 -1.34 +0.33", "O11 3.017 0.493 0.124 -1.33 +0.70", "Zr12 1.147 -2.988 -1.685 +2.67 +0.52", "O13 0.024 -1.610 -2.929 -1.33 +0.62", "O14 -2.772 -1.849 -0.431 -1.35 +0.59", "O15 -0.646 1.092 -2.419 -1.31 +0.41", "O16 -0.674 1.128 2.697 -1.32 +0.50", "O17 0.520 -3.840 0.152 -1.33 +0.63", "O18 2.729 -1.982 2.186 -1.32 +0.63", "O19 -2.606 3.183 2.231 -1.30 +0.63"]}, "references": {"C_O(-2)": "One C lies on a 4-fold site of O, with 2 Hf at 2.09 to 2.15 Å, 2 Zr at 2.10 to 2.13 Å and 3 O at 2.63 to 2.64 Å. The site of O that holds C is of kind 1 of 4, which has 2 Hf at 2.12 to 2.24 Å and 2 Zr at 2.15 to 2.26 Å in the perfect crystal.", "N_O(-1)": "One N lies on a 4-fold site of O, with 2 Hf at 2.09 to 2.18 Å, 2 Zr at 2.10 to 2.17 Å and 4 O at 2.57 to 2.69 Å. The site of O that holds N is of kind 1 of 4, which has 2 Hf at 2.12 to 2.24 Å and 2 Zr at 2.15 to 2.26 Å in the perfect crystal."}, "primitive_cell_Å": ["0.0000 5.0511 0.0000", "-0.0077 0.0000 5.0781", "5.2654 0.0000 -0.0080"], "supercell_matrix": [[-2, 1, -1], [1, -2, -1], [-1, -2, 1]], "nearest_image_Å": 12.5}, "run_times": ["r²SCAN relaxation in VASP, with core levels and a triplet's single point, 3 runs (144 atoms): 993 to 1,618 s each on 16 vCPUs (AMD EPYC).", "r²SCAN relaxation of the perfect cell in VASP, with core levels (144 atoms): 748 s on 16 vCPUs (AMD EPYC).", "r²SCAN single point in VASP, and its Bader charges in critic2, 4 runs (144 atoms): 243 to 341 s each on 16 vCPUs (AMD EPYC).", "r²SCAN single points without a core hole and with each, in VASP, from a semilocal warm-up, 5 runs (144 atoms): 438 to 1,071 s each on 16 vCPUs (AMD EPYC).", "HSE06 single point without a core hole, in VASP, from a semilocal warm-up, 4 runs (144 atoms): 1,276 to 1,847 s each on 16 vCPUs (AMD EPYC).", "HSE06 single point with a core hole, in VASP, from a semilocal warm-up, 10 runs (144 atoms): 953 to 1,812 s each on 16 vCPUs (AMD EPYC, Intel Xeon).", "PBEsol single points without a core hole and with each, in VASP, from a semilocal warm-up, 5 runs (144 atoms): 208 to 630 s each on 16 vCPUs (AMD EPYC).", "PBEsol single point without a core hole, in VASP, from a semilocal warm-up (144 atoms): 122 s on 16 vCPUs (AMD EPYC)."]}